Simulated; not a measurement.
{"formula": "Sn3Se4", "space_group": "C2/m", "property": "orbital make-up of the electronic states", "method": {"name": "r²SCAN+rVV10, with Löwdin's projections of the states", "program": "our DFT code", "known_error": "In our tests on 61 crystals, our DFT code and VASP agreed within 0.05 eV on a centre and 1 point on a share nine times in ten, but another choice of orbitals often changes a share by 10 to 60% of itself, and typically moves a centre by 0.1 eV, or by 0.3 for an early metal's d and 0.7 for a metal's p."}, "notes": ["Our DFT code projects the states on free atoms' orbitals, made orthogonal by Löwdin's method, and our own script averages over energy, so counts and shares are approximate.", "A shell's centre is the mean energy of the middle 80% of its filled states, over all its element's atoms, and its marks are the means around their 10% and 90% points. Its count includes its share of the bonds, so a formally empty shell has one too.", "Energies are from the Fermi level, and states are counted down to −17 eV. A shell may have gaps between its marks, so its centre is a mean and needn't be a level. Weight in a distant band can pull a mark far out, and the centre too.", "Densities of states are of both spins, and are converged to about 5%, except beside narrow peaks and in dips. Those at the Fermi level are averaged over about 0.1 eV, so beside a steep edge they take in its tail.", "The rest of the states lies in shells that aren't named, such as most elements' outer s, or in no orbital, as between the atoms.", "These states are calculated without spin–orbit coupling, which would split Se 4p and Sn 5p."], "caution": "The crystal's structure or ground state is in some doubt; see the notes after the results.", "values": {"filled_shells": {"Sn 5s": {"electrons_per_atom": 1.7, "centre_eV": -6.42, "lower_mark_eV": -10.4, "upper_mark_eV": -0.8}, "Sn 5p": {"electrons_per_atom": 1.9, "centre_eV": null, "lower_mark_eV": null, "upper_mark_eV": -1.8}, "Se 4p": {"electrons_per_atom": 4.4, "centre_eV": -3.14, "lower_mark_eV": -6.5, "upper_mark_eV": -1.2}}, "states_at_the_fermi_level_per_eV_per_atom": 0.37, "mean_states_per_eV_per_atom_in_ranges_from_the_fermi_level": {"−1.5 to 0 eV": 0.34, "−0.3 to 0 eV": 0.35, "0 to 0.3 eV": 0.38, "0 to 1.5 eV": 0.2}, "shares_at_the_fermi_level_percent": {"Se 4p": 56, "Sn 5s": 29, "Sn 5p": 9, "the rest": 5}, "states_at_the_fermi_level_per_eV_per_atom_of_its_element": {"Sn 5s": 0.25, "Sn 5p": 0.079, "Se 4p": 0.36}}, "structure": {"cell": {"a": 15.447, "b": 3.996, "c": 6.934, "beta": 115.95}, "sites": [["Sn", "2a", 0, 0, 0], ["Sn", "4i", 0.2639, 0, 0.2762], ["Se", "4i", 0.125, 0, 0.4535], ["Se", "4i", 0.3735, 0, 0.0292]], "relaxed_in": "r²SCAN+rVV10", "starting_structure": "a calculated one from the Alexandria database"}, "ground_state": {"method": "r²SCAN+rVV10", "program": "our DFT code", "energy_above_hull_meV_per_atom": 67, "magnetic_order": "none"}, "notes_on_the_results": {"notes": ["Part of Sn 5p lies far down, among the s bands, which pull its lower mark down to −13.6 eV, and can pull its centre too, which comes out at −5.08 eV, so neither is given as a value.", "Within 1.5 eV of the Fermi level the density of states, per eV and atom and averaged over about 0.1 eV, is highest (0.50) at the lower end of that range. Within 1.5 eV of the Fermi level it is lowest (0.009) at +1.25 eV.", "The remaining notes are on the crystal's structure and ground state.", "Another structure of this formula, one from Alexandria in space group R-3m, lies 27 meV per atom below the crystal."]}, "run_times": {"this_property": ["Our DFT code, r²SCAN+rVV10 single point with density of states (7 atoms, 486 k-points, 3,179-point k-mesh for the density of states): 39 s on 16 vCPUs (AMD EPYC)."]}}